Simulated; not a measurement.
{"formula": "SrCa3Al8", "space_group": "R3m", "property": "optical response and colour of a metal", "method": {"name": "r²SCAN", "program": "dft", "known_error": "In our tests on 21 metals, its reflectance near 633 nm missed the measured one by 4 percentage points in the median, but by 19 to 28 in copper, TiN and AuAl₂, and in an earlier test by 38 in VN."}, "notes": ["The spectrum is that of independent particles, without local fields or spin–orbit coupling. The free electrons' damping isn't calculated, but taken as 0.1 eV. The transitions between bands are smeared by 0.1 eV, and their lifetimes, which would smooth peaks and dips, are left out.", "A reflectance is a flat surface's at normal incidence, and the colour is that of its mirror reflection in daylight. They and ε are means over polarisations. The film is free-standing and has that mean ε, and the sunlight is AM1.5G. The sphere is far smaller than the wavelength, and a value for a range is a mean over photon energy. The dip is the lowest clear local minimum from 390 to 750 nm, and its place is only rough.", "The lowest plasmon is taken as the first energy at which ε₁ rises through zero with an ε₂ under 2, or under 5 if that zero is sharp. The strongest peak of energy loss can lie far higher. Over 8 eV ε₁ often grazes zero, so the plasmon can be many eV wide, and another zero could have counted. Its energy hasn't been tested against measurement."], "structure": {"cell": {"a": 5.697, "c": 27.899}, "sites": [["Sr", "3a", 0, 0, 0], ["Ca", "3a", 0, 0, 0.1255], ["Ca", "3a", 0, 0, 0.5001], ["Ca", "3a", 0, 0, 0.6243], ["Al", "3a", 0, 0, 0.3124], ["Al", "3a", 0, 0, 0.8125], ["Al", "9b", 0.1663, 0.8337, 0.3971], ["Al", "9b", 0.1672, 0.8328, 0.8946]], "relaxed_in": "r²SCAN", "starting_structure": "a calculated one from the Alexandria database"}, "values": {"unscreened_plasma_energy_of_free_electrons_eV": 5.66, "least_unscreened_plasma_energy_over_polarisations_eV": 5.6, "polarisation_of_plasmon_and_onset": "none, as they are those of the mean ε", "lowest_plasmon_eV": 13.0, "interband_onset_eV": null, "reflectance_percent": {"450 nm": 62, "550 nm": 51, "633 nm": 59, "650 nm": 60}, "permittivity_at_633_nm": {"ε1": -6.3, "ε2": 14}, "dip_in_reflectance": {"wavelength_nm": 530, "reflectance_percent": 49}, "interband_ε2": {"0.5 eV": 62, "0.75 eV": 37, "1 eV": 29, "1.25 eV": 19, "1.5 eV": 19, "2 eV": 14, "3 eV": 11, "5 eV": 4.6}, "plasmonic_quality_−ε1/ε2_at_633_nm": 0.44, "colour_CIELAB": {"L*": 78, "a*": 8, "b*": -7, "C*": 10}, "sunlight_absorbed_by_an_opaque_piece_percent": 34, "daylight_through_a_10_nm_film_percent": 29, "width_of_hyperbolic_range_eV": 0.0, "absorption_of_a_small_sphere_in_water_um2_per_um3": {"400 to 700 nm": 18, "700 to 1350 nm": 5.3}, "mean_interband_ε2_from_800_to_2500_nm": 29}, "ground_state": {"method": "r²SCAN", "program": "dft", "energy_above_hull_meV_per_atom": 11, "magnetic_order": "none"}, "notes_on_the_results": {"notes": ["The free electrons' plasma energy is 5.66 eV (5.7 across c and 5.6 along c). The mean ε₁ first rises through zero at 2.37 eV, but with an ε₂ of 16 that is too damped to count as a plasmon. The lowest zero that is sharp, or has little loss, is the plasmon at 13.00 eV.", "Up to 8 eV, the mean ε₂ of the transitions between bands has local peaks of 20 at 2.5 eV and 12 at 3.7 eV. It is already over 1 at 0.3 eV, the lowest energy that is looked at, so no onset is given. A clear window, in which it stays under 1 just above the plasmon, is looked for only where the plasmon lies under 5 eV.", "Between 0.5 and 5 eV, a small sphere of it in water absorbs with its most prominent peak at 2.24 eV, where its cross-section for each volume is 17 μm² per μm³ and ε is −2.1 + 14i. By 5 eV that cross-section has risen further, to 79. The sphere's plasmon needs ε₁ near −3.5 and a small ε₂."]}, "run_times": {"this_property": ["r²SCAN single point with independent-particle optics (12 atoms, 256 k-points, 130 bands, k·p interpolation between the k-points): 1.8 min on 4 vCPUs (AMD EPYC)."]}}